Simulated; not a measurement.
{"formula": "Ba2NpS4", "space_group": "Pbam", "property": "Bader charges", "method": {"name": "r²SCAN+rVV10, with Bader's analysis of the density", "program": "our DFT code", "known_error": "In our tests on over 100 crystals, our DFT code's and VASP's mean charges of an element differed by 0.01 e in the median, and by about 0.3 e at most, in perchlorates, where our DFT code's match a calculation with all the electrons."}, "notes": ["A Bader charge is not an oxidation state: in a salt it's usually smaller, and in an alloy it also counts how the atoms share the space.", "Our own script averages the atoms' charges, and gives any maximum of the density on a bond between two like atoms of a non-metal or metalloid to those atoms.", "The values leave out spin–orbit coupling.", "The remaining notes are on the crystal's structure and ground state.", "A partly filled 5f shell has several states in r²SCAN, and a calculation can end in one that is up to 0.1 eV per atom above the lowest, with another gap and another ranking of the magnetic orders.", "The ground state's moments on neptunium are the spins alone, without the orbital moments that spin–orbit coupling brings. The real moments on neptunium, and their order, may be quite different, or they may vanish.", "r²SCAN puts the filled 5f levels of neptunium too high and the empty ones too low, so the real gap may be much wider than r²SCAN's.", "r²SCAN+rVV10 can choose the wrong magnetic order, or give one to a crystal that really has none."], "caution": "The crystal's structure or ground state is in some doubt; see the notes after the results.", "structure": {"cell": {"a": 7.741, "b": 12.333, "c": 4.29}, "sites": [["Ba", "4g", 0.0775, 0.3202, 0], ["Np", "2b", 0, 0, 0.5], ["S", "4g", 0.2158, 0.0496, 0], ["S", "4h", 0.136, 0.8038, 0.5]], "relaxed_in": "r²SCAN+rVV10", "starting_structure": "a calculated one from the Alexandria database"}, "values": {"mean_charges_e": {"Ba": 1.47, "Np": 2.07, "S": -1.25}, "mean_basin_volumes_Å3": {"Ba": 27.1, "Np": 19.8, "S": 32.3}}, "ground_state": {"method": "r²SCAN+rVV10", "program": "our DFT code", "energy_above_hull_meV_per_atom": 26, "magnetic_order": "ferromagnetic", "kind_of_order_is_decided_in_this_method": false}, "notes_on_the_results": {"notes": ["The remaining notes are on the crystal's structure and ground state.", "The magnetic order is undecided, since the lowest states are too close to rank with confidence.", "The gap depends on the order: in r²SCAN+rVV10 and on the same k-points, another state, with opposed spins and no net moment, has a gap that is 0.10 eV wider."]}, "run_times": {"this_property": ["Our DFT code, r²SCAN+rVV10 single point with Bader charges (14 atoms, 120 k-points, spin-polarised): 33 s on 16 vCPUs (AMD EPYC)."]}}